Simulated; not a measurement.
{"title": "Selective deposition: MoCl₅ [molybdenum pentachloride] on a layer of the inhibitor SiMe₃(NMe₂) [(dimethylamino)trimethylsilane] on bare β-Mo₂N(001)", "layer": {"each_molecule_binds_by": "SiMe₃(NMe₂) → SiC₅H₁₄N* + ½ H₂", "molecules_in_the_full_cell": 2, "molecules_per_nm2": 1.4, "note": "The layer is taken as given here, whether or not it would form and last at a process's temperature."}, "notation": "A star marks what is bound to the surface, and an inhibitor's group is written as its formula in square brackets.", "series": [{"series": "Selective deposition: MoCl₅ [molybdenum pentachloride] on a layer of SiMe₃(NMe₂) [(dimethylamino)trimethylsilane] on each surface", "what_changes": "the surface"}, {"series": "Selective deposition: each precursor on a layer of SiMe₃(NMe₂) [(dimethylamino)trimethylsilane] on bare β-Mo₂N(001)", "what_changes": "the precursor"}, {"series": "Selective deposition: MoCl₅ [molybdenum pentachloride] on a layer of each inhibitor on bare β-Mo₂N(001)", "what_changes": "the inhibitor"}], "method": {"slab": "The slab was cut from the bulk crystal, with 4 atomic layers. The lowest 2 are held at the bulk's places. The best arrangements from annealing with the learned potential PET-MAD-S were at most 0.01 eV lower in DFT. Learned potentials proposed the layer's packing. For this record DFT relaxed all but the 48 held atoms of the slab's 138 (Mo₆₄Si₂C₁₀H₂₈N₃₄), in a periodic cell of 12.01 by 12.01 Å at 90° (1.44 nm²) that is 25 Å high. Those atoms and that height are the full layer's.", "dft": "Plane-wave PAW DFT, with a cutoff of 510 eV (around which the plane waves fade out), a 2×2 mesh of k-points shifted from Γ by 0.5 and 0.5 of a step, Gaussian smearing of 0.2 eV and a dipole correction. Each gas is one molecule in a box, at the same cutoff. Structures were converged on r²SCAN+rVV10's own forces, to 0.05 eV/Å, or at worst 0.1, unless a doubt says otherwise, by our optimiser, in which a learned potential only chooses the next point. Each energy is then a single point with a search for lower electronic states, magnetic ones included. That search keeps the slab's magnetic order. The values in optB88-vdW and rev-vdW-DF2 are such single points on r²SCAN+rVV10's structures, and not those methods' own minima or saddles.", "search": "The structures were proposed by the potential PET-MAD (PET-MAD-S 1.6, learned from r²SCAN without spin), with D3(BJ) added. For binding, the whole precursor was dropped on the layer from up to 32 starts, and the lowest were briefly annealed with the layer. A reaction's own start counts as bound too, unless the potential's way in to it has a hump that would hinder it. A lower start behind such a hump is noted, or listed as a reaction if it binds by over 1.8 eV. Each search's energies count from the lowest, in DFT, of a few forms of the layer alone, among them any lower one that it had itself made. These reactions were searched, unless a note says otherwise: the sort that is fastest on the clean face and up to two others, at the roomiest places that the layer leaves, and the likeliest of a few sorts of attack on the inhibitor. For each, the precursor was lowered into the layer from up to 32 starts, held with its bonds half made, and annealed. The lowest structures were climbed to saddles, or scanned along those bonds. Where the top was low, the precursor was also drawn back out by stages, to look for a higher point on its way in. DFT then converged the best path's top and its products, but didn't follow the path between them. A saddle has a negative curvature in DFT along the reacting bonds, and may have soft unstable motions besides. Where none was reached, the top is a structure that springs held, without the springs' energy, which can lie above or below the true saddle. Where the way in has a top too, the values are for the one whose free energy at 500 K is estimated to be higher, and each rate takes whichever is higher by its own method and temperature. A second learned potential also annealed some of the best structures, and its structure is used where DFT found that clearly lower. A lower pose or path, or another reaction altogether, may exist.", "states": "All of these are r²SCAN+rVV10's, unless a key names another method. An atom's number is its place in the cell, and a bonded neighbour is any atom within about 1.3 times the sum of the covalent radii, which at a saddle can be a mere contact. Energies count from the surface before the step, with any arriving gas far away. Atoms' moments are Hirshfeld's. The dipole is the whole cell's, and is positive where its positive end is on top. The room above a site is the mean distance to the inhibitors' nearest heavy atom from points 1.5, 3 and 4.5 Å above it, each counted up to 6 Å. Positions are those of the precursor and the atoms that hold it, with the vacuum along +z.", "rates": "Rates are by transition-state theory, from each named method's energies on r²SCAN+rVV10's structures, with a value for each temperature. The spread is the range of the methods' logarithms. rev-vdW-DF2 and optB88-vdW are close kin, so their agreement shows little. Gases are ideal, with their translation, rigid rotation, symmetry number and spin. Vibrations from the clean face are r²SCAN+rVV10's harmonic ones for the same sort of state without the inhibitor, so they leave out any entropy that crowding takes. Estimated vibrations come from a rule of ours, which turns a gas's rigid motions into soft vibrations and is fitted to calculated ones, so their prefactors are only typical ones. On 919 calculated states, most of them outside that fit, it misses the free energy's thermal part by 12% on average (about 13-fold in a rate at 280 °C), and by far more with bulky ligands, so it's shifted to match a like calculated state where there is one. Every site is taken to cover 0.2 nm², to match the calculated one, to ignore its neighbours and to trap each molecule that strikes it while it's empty. Desorption follows from that by detailed balance. “At once” marks a constant over kT/h, about 10¹³ s⁻¹, where this theory fails and no spread is given. A reaction's rate is how fast an unreacted site is converted for good, if that were its only reaction. A product can fall back until its by-product leaves, or until a further step uses it up, which is assumed to take a second. Only the time that a site spends unreacted is counted, so a rate can exceed that step's. The rate includes the wait for a molecule, so it can't exceed the collisions, and methods that all reach that limit may still differ on the barrier. Tunnelling, other conformers and a weakly bound molecule's free gliding are left out, so the spread isn't the whole error. These are single steps on an ideal face, and not rates of growth."}, "known_errors": ["This method's transition states missed our check against measurements: r²SCAN+rVV10 put 18 of 19, mostly of small molecules on silicon and metals, lower against the gas than experiments do, and was off by 0.38 eV on average (76% of their mean size, or 3.7 decades in a rate at 250 °C), and rev-vdW-DF2 by 0.30 eV (59%). A second check judged r²SCAN+rVV10's mean errors by pass marks that we fixed beforehand. Its measurements are mostly of small molecules, and its desorptions mostly of weakly bound ones, near 200 K. The 55 free-energy barriers to desorption from metals were 22% off, mostly too high, which passes, but is no better than guessing one value for all (rev-vdW-DF2 was 30% off, mostly too low, and misses). Without Au and Ag r²SCAN+rVV10's error is 32%, which would miss. The 31 on bare oxides and graphite were 18% off, which passes (rev-vdW-DF2 was 29% off, and misses). The 20 prefactors of desorption were 1.5 decades off, mostly too high, which only just passes, but is no better than guessing one value for all. The 16 free-energy barriers to a first reaction on metals were 26% off, mostly too low, which misses (rev-vdW-DF2 was 26% off, mostly too low, and misses). The 14 free-energy barriers to a layer's decomposition on metals were 51% off, mostly too high, which misses, and is no better than guessing one value for all (rev-vdW-DF2 was 50% off, and misses). The worst was four times too high, in a perfect layer that left its fragments no free site, and 3 more layers gave no value. The 10 chances that a precursor reacts at a collision were 4.2 decades off, too high in 8, which misses, and is no better than guessing one value for all (rev-vdW-DF2 was 4.0 decades off, too high in 8, and misses). About half of those references are our estimates from the dose that saturates a face, whereas the calculation is for its best site. The 12 chances that H₂ or CH₄ reacts at a collision with a metal were 1.6 decades off, too high in 12, which passes (rev-vdW-DF2 was 1.0 decades off, too high in 10, and passes). The 43 full layers' densities were 27% off, which misses. On metals the outcome was right for 42 of 43 molecules that react on heating, and 18 of 27 that leave whole, which misses. Another 5 of its slowest cases hadn't ended. No rate was checked for a precursor of Mo, Ru or Hf, on a native oxide, or for any precursor on a layer.", "The layer is one packing in a small periodic cell, on an ideal slab, and a missing molecule repeats in every cell. A real layer has a range of gaps, and boundaries and dirt, and can spread aside to make room. A co-reactant can also change it, as by hydrolysing a silane's remaining ligands. So these numbers don't say whether a real film grows. No barrier in a layer has been checked against a measurement.", "Forty cases on layers were searched again, from another seed and with twice the effort. In r²SCAN+rVV10, 76 bound states moved by 0.06 eV on average (5% of the binding), and three were lower by 0.2 to 0.9 eV. 126 reactions' tops moved by 0.15 eV (13% of their mean distance from the gas's level): 12 were lower by 0.2 to 1.3 eV, and 14 higher by 0.2 to 1.0. So the fastest rate at 250 °C moved over a hundredfold on 17 of 75 faces. Both searches share their potentials and their rules for sites, and can miss the same path.", "Outside the rates, energies are electronic ones, extrapolated to no smearing, with no zero-point, thermal or entropy terms and no spin–orbit coupling. They hold for this slab and coverage, and the slab's size wasn't varied for this case.", "These are calculated steps on ideal slabs, and no forecast of whether or where a film grows, even where the methods agree. A rule that we built on such steps called 22 of 50 published cases of selective deposition rightly (44%), where always saying “no selectivity” gets 25.", "The Mo₂N(001) slab isn't in its lowest form. The values here count from the slab as it was prepared, unless they say otherwise."], "doubts": ["Some of these results are doubtful; see the notes after them."], "on_the_full_layer": {"the_layer_alone": {"room_above_the_roomiest_site_Å": 3.7, "moments_muB": {"cell": 3.53}, "work_function_eV": 2.9, "cell's_moment_by_method_muB": {"r²SCAN+rVV10": 3.5, "rev-vdW-DF2": 0.0, "optB88-vdW": 0.0}, "dipole_e_Å": 0.97}, "binding": {"value": {"quantity": "adsorption energy of the whole precursor, which is negative where it binds", "eV": {"r²SCAN+rVV10": -6.39, "optB88-vdW": -5.61, "rev-vdW-DF2": -5.58}, "agreement": "The slab's 3 methods with dispersion agree on the sign, and span 0.81 eV, or 13% of r²SCAN+rVV10's value."}, "held_by": "bonding of its Cl to the face's Mo", "shortest_distances_Å": {"its Cl to the face's Mo": 2.4}, "height_of_its_Mo_above_the_undisturbed_layer's_highest_heavy_atom_Å": -2.7, "bader_charge_of_the_bound_molecule_e": -1.68, "notes": ["In optB88-vdW the atoms' moments differ much from r²SCAN+rVV10's in the bound precursor and the layer alone.", "In rev-vdW-DF2 the atoms' moments differ much from r²SCAN+rVV10's in the bound precursor and the layer alone."]}, "reactions": [{"sort": "scission of its Mo–Cl bond", "equation": "MoCl₅ → MoCl₄* + Cl*", "outcome": "DFT converged a saddle, which in the learned potential leads from the whole precursor to the products. On the way in between the inhibitors, the potential found no hump that lay above both its own top of the reaction and a level 1.1 eV under the gas.", "values": [{"quantity": "energy of the saddle, from the layer and the gas apart", "eV": {"r²SCAN+rVV10": -5.85, "optB88-vdW": -5.27, "rev-vdW-DF2": -5.15}, "agreement": "The slab's 3 methods with dispersion agree on the sign, and span 0.70 eV, or 12% of r²SCAN+rVV10's value."}, {"quantity": "barrier, from the bound precursor to the saddle", "eV": {"r²SCAN+rVV10": 0.54, "optB88-vdW": 0.35, "rev-vdW-DF2": 0.43}, "agreement": "The slab's 3 methods with dispersion span 0.19 eV, or 35% of r²SCAN+rVV10's value."}, {"quantity": "that top less the same reaction's on the clean face, each from its own reactants apart, in its own cell and at its own best site, which needn't be the same one", "eV": {"r²SCAN+rVV10": 1.09, "optB88-vdW": 0.85, "rev-vdW-DF2": 0.95}, "agreement": "The slab's 3 methods with dispersion agree on the sign, and span 0.24 eV, or 22% of r²SCAN+rVV10's value."}, {"quantity": "reaction energy with all the products on the surface, from the layer and the gas apart", "eV": {"r²SCAN+rVV10": -5.88, "optB88-vdW": -5.39, "rev-vdW-DF2": -5.26}, "agreement": "The slab's 3 methods with dispersion agree on the sign, and span 0.62 eV, or 11% of r²SCAN+rVV10's value."}], "notes": ["In optB88-vdW the atoms' moments differ much from r²SCAN+rVV10's in the reaction's top, the products on the surface and the layer alone.", "In rev-vdW-DF2 the atoms' moments differ much from r²SCAN+rVV10's in the reaction's top, the products on the surface and the layer alone."], "states": [{"state": "the reaction's top", "energy_eV": -5.85, "lengths_Å": {"Mo139–Cl140": 3.05, "Mo139–Mo80": 2.77, "Cl140–Mo80": 2.59}, "height_of_its_Mo_above_the_undisturbed_layer's_highest_heavy_atom_Å": -2.8, "bonded_neighbours_Å": {"Mo80": "N81 2.16, N84 2.20, Cl140 2.59, Mo72 2.74, Mo139 2.77, Mo65 2.84", "Mo139": "Cl144 2.37, Cl143 2.41, Cl142 2.45, Cl141 2.47, Mo80 2.77", "Cl140": "Mo89 2.54, Mo80 2.59"}, "bader_charges_e": {"Mo80": 0.79, "Mo139": 1.2, "Cl140": -0.62}, "moments_muB": {"cell": 5.48, "Mo80": -0.3, "Mo139": 1.23, "Cl140": 0.0}, "work_function_eV": 4.07, "dipole_e_Å": 0.02}, {"state": "the products on the surface", "energy_eV": -5.88, "lengths_Å": {"Mo139–Cl140": 3.46, "Mo139–Mo80": 2.42, "Cl140–Mo80": 2.67}, "height_of_its_Mo_above_the_undisturbed_layer's_highest_heavy_atom_Å": -2.8, "bonded_neighbours_Å": {"Mo80": "N84 2.14, N81 2.24, Mo139 2.42, Mo72 2.92, Mo65 3.10, Cl140 2.67", "Mo139": "Cl144 2.35, Cl142 2.45, Cl141 2.47, Cl143 2.54, Mo80 2.42", "Cl140": "Mo89 2.40, Mo80 2.67"}, "bader_charges_e": {"Mo80": 0.82, "Mo139": 1.12, "Cl140": -0.61}, "moments_muB": {"cell": 4.84, "Mo80": -0.4, "Mo139": 0.81, "Cl140": 0.0}, "work_function_eV": 4.02, "dipole_e_Å": 0.05}], "positions_Å": {"the reaction's top": "Mo65 3.03 12.09 10.32; Mo72 -0.01 9.00 10.26; Mo79 -1.49 7.55 12.06; Mo80 1.48 10.46 12.04; N81 0.01 12.04 12.10; N84 3.03 8.91 11.96; Mo89 4.45 10.55 12.09; Mo93 -1.49 10.42 12.12; Mo96 1.37 7.45 12.11; Mo139 0.28 9.20 14.20; Cl140 2.97 10.64 14.14; Cl141 -1.50 10.88 14.51; Cl142 1.87 7.36 14.50; Cl143 -1.53 7.64 14.51; Cl144 0.71 9.64 16.49"}}, {"sort": "the reaction of a pose as DFT relaxed it", "equation": "MoCl₅ → its products* (Mo–Cl parted)", "outcome": "A pose that the learned potential had reached from the gas, with springs keeping the precursor whole, reacted as DFT relaxed it. No barrier before that pose was searched for.", "values": [{"quantity": "reaction energy with all the products on the surface, from the layer and the gas apart", "eV": {"r²SCAN+rVV10": -5.57, "optB88-vdW": -5.2, "rev-vdW-DF2": -5.07}, "agreement": "The slab's 3 methods with dispersion agree on the sign, and span 0.50 eV, or 9% of r²SCAN+rVV10's value."}], "notes": ["In optB88-vdW the atoms' moments differ much from r²SCAN+rVV10's in the products on the surface and the layer alone.", "In rev-vdW-DF2 the atoms' moments differ much from r²SCAN+rVV10's in the products on the surface and the layer alone."], "states": [{"state": "the products on the surface", "energy_eV": -5.57, "height_of_its_Mo_above_the_undisturbed_layer's_highest_heavy_atom_Å": -2.9, "bonded_neighbours_Å": {"Mo139": "N88 2.19, Cl144 2.38, Cl143 2.44, Cl140 2.50, Cl141 2.67, Cl142 2.70"}, "bader_charges_e": {"Mo139": 1.29}, "moments_muB": {"cell": 3.88, "Mo139": 0.01}, "work_function_eV": 4.02, "dipole_e_Å": 0.07}]}], "not_searched": ["No further reaction was searched, since in the learned potential the precursor reacts freely with the face itself."], "note_on_the_rates": "The bound precursor hardly leaves at these temperatures, so its metal is taken up however slowly it then reacts.", "rates": {"celsius": [250, 400, 550], "gas_pressure_Pa": 10, "log10_collisions_with_a_site_per_second": [4.1, 4.1, 4.0], "the_whole_molecule": {"vibrations": "estimated", "entropy_of_adsorption_J_per_mol_K_at_400_C_and_1_bar": -219, "desorption": {"log10_prefactor_per_second_at_400_C": 19.3, "arrhenius_activation_energy_eV_at_400_C": {"r²SCAN+rVV10": 6.3, "rev-vdW-DF2": 5.49, "optB88-vdW": 5.53}, "log10_rate_constant_per_second": {"r²SCAN+rVV10": [-41.4, -27.9, -19.3], "rev-vdW-DF2": [-33.6, -21.8, -14.3], "optB88-vdW": [-34.0, -22.1, -14.5], "spread": [7.8, 6.1, 5.0]}}, "log10_share_of_sites_taken_if_it_did_not_react": {"r²SCAN+rVV10": [0.0, 0.0, 0.0], "rev-vdW-DF2": [0.0, 0.0, 0.0], "optB88-vdW": [0.0, 0.0, 0.0], "spread": [0.0, 0.0, 0.0]}}, "reactions": [{"equation": "MoCl₅ → MoCl₄* + Cl*", "note": "By r²SCAN+rVV10 at 250 °C its product mostly falls back, so its rate rests on the assumed further step, and would be higher if that is quicker.", "vibrations": "from the clean face and estimated", "over_its_transition_state_from_the_bound_molecule": {"log10_prefactor_per_second_at_400_C": 13.2, "arrhenius_activation_energy_eV_at_400_C": {"r²SCAN+rVV10": 0.59, "rev-vdW-DF2": 0.49, "optB88-vdW": 0.4}, "log10_rate_constant_per_second": {"r²SCAN+rVV10": [7.5, 8.8, 9.6], "rev-vdW-DF2": [8.5, 9.6, 10.2], "optB88-vdW": [9.3, 10.2, 10.7], "spread": [1.8, 1.4, 1.1]}}, "log10_reverse_rate_constant_per_second": {"r²SCAN+rVV10": [12.6, 12.6, 12.7], "rev-vdW-DF2": [11.7, 12.0, 12.1], "optB88-vdW": [11.7, 11.9, 12.1], "spread": [0.9, 0.7, 0.6]}, "log10_rate_of_first_reaching_its_product_per_site_per_second": {"r²SCAN+rVV10": [4.1, 4.1, 4.0], "rev-vdW-DF2": [4.1, 4.1, 4.0], "optB88-vdW": [4.1, 4.1, 4.0], "spread": [0.0, 0.0, 0.0]}, "log10_rate_per_site_per_second_if_it_were_the_only_reaction": {"r²SCAN+rVV10": [-5.1, -3.9, -3.1], "rev-vdW-DF2": [-3.2, -2.4, -1.9], "optB88-vdW": [-2.4, -1.8, -1.4], "spread": [2.7, 2.1, 1.7]}}, {"equation": "MoCl₅ → its products* (Mo–Cl parted)", "note": "No barrier was found on the path to its product. By r²SCAN+rVV10 at 250 °C its product mostly falls back, so its rate rests on the assumed further step, and would be higher if that is quicker.", "vibrations": "estimated", "log10_rate_per_site_per_second_if_it_were_the_only_reaction": {"r²SCAN+rVV10": [-8.0, -6.2, -5.0], "rev-vdW-DF2": [-5.0, -3.8, -3.1], "optB88-vdW": [-4.2, -3.2, -2.5], "spread": [3.8, 3.0, 2.5]}}]}}, "on_the_layer_with_one_molecule_missing": {"doubts": ["Some of these results are doubtful; see the notes after them."], "the_layer_alone": {"room_above_the_roomiest_site_Å": 6.0, "moments_muB": {"cell": -3.11}, "work_function_eV": 3.19, "cell's_moment_by_method_muB": {"r²SCAN+rVV10": 3.1, "rev-vdW-DF2": 0.0, "optB88-vdW": 0.0}, "dipole_e_Å": 0.74}, "binding": {"doubts": ["Some of these results are doubtful; see the notes after them."], "value": {"quantity": "adsorption energy of the whole precursor, which is negative where it binds", "eV": {"r²SCAN+rVV10": -7.2, "optB88-vdW": -6.38, "rev-vdW-DF2": -6.41}, "agreement": "The slab's 3 methods with dispersion agree on the sign, and span 0.82 eV, or 11% of r²SCAN+rVV10's value."}, "held_by": "bonding of its Cl to the face's Mo", "shortest_distances_Å": {"its Cl to the face's Mo": 2.43}, "height_of_its_Mo_above_the_undisturbed_layer's_highest_heavy_atom_Å": -2.7, "bader_charge_of_the_bound_molecule_e": -1.63, "notes": ["In optB88-vdW the atoms' moments differ much from r²SCAN+rVV10's in the bound precursor and the layer alone.", "In rev-vdW-DF2 the atoms' moments differ much from r²SCAN+rVV10's in the bound precursor and the layer alone."], "notes_on_the_results": {"doubts": ["The program warned of the electronic state or energy of the bound precursor (changed spin)."]}}, "reactions": [{"sort": "scission of its Mo–Cl bond", "equation": "MoCl₅ → MoCl₄* + Cl*", "outcome": "DFT converged a saddle. On the way in between the inhibitors, the potential found no hump that lay above both its own top of the reaction and a level 1.1 eV under the gas.", "doubts": ["Some of these results are doubtful; see the notes after them."], "values": [{"quantity": "energy of the saddle, from the layer and the gas apart", "eV": {"r²SCAN+rVV10": -7.1, "optB88-vdW": -6.32, "rev-vdW-DF2": -6.27}, "agreement": "The slab's 3 methods with dispersion agree on the sign, and span 0.83 eV, or 12% of r²SCAN+rVV10's value."}, {"quantity": "barrier, from the bound precursor to the saddle", "eV": {"r²SCAN+rVV10": 0.09, "optB88-vdW": 0.06, "rev-vdW-DF2": 0.14}, "agreement": "The slab's 3 methods with dispersion span 0.08 eV, about a value near zero."}, {"quantity": "that top less the same reaction's on the clean face, each from its own reactants apart, in its own cell and at its own best site, which needn't be the same one", "eV": {"r²SCAN+rVV10": -0.17, "optB88-vdW": -0.2, "rev-vdW-DF2": -0.17}, "agreement": "The slab's 3 methods with dispersion agree on the sign, and span 0.03 eV, or 18% of r²SCAN+rVV10's value."}, {"quantity": "reaction energy with all the products on the surface, from the layer and the gas apart", "eV": {"r²SCAN+rVV10": -7.27, "optB88-vdW": -6.42, "rev-vdW-DF2": -6.46}, "agreement": "The slab's 3 methods with dispersion agree on the sign, and span 0.85 eV, or 12% of r²SCAN+rVV10's value."}], "notes": ["In optB88-vdW the atoms' moments differ much from r²SCAN+rVV10's in the reaction's top, the products on the surface and the layer alone.", "In rev-vdW-DF2 the atoms' moments differ much from r²SCAN+rVV10's in the reaction's top, the products on the surface and the layer alone."], "states": [{"state": "the reaction's top", "energy_eV": -7.1, "lengths_Å": {"Mo118–Cl119": 2.94, "Mo118–Mo79": 2.81, "Cl119–Mo79": 2.5}, "height_of_its_Mo_above_the_undisturbed_layer's_highest_heavy_atom_Å": -2.7, "bonded_neighbours_Å": {"Mo79": "N88 2.16, N83 2.22, Cl119 2.50, Mo71 2.77, Mo72 2.82", "Mo118": "Cl123 2.36, Cl122 2.40, Cl121 2.45, Cl120 2.47, Cl119 2.94", "Cl119": "Mo79 2.50, Mo93 2.71, Mo118 2.94"}, "bader_charges_e": {"Mo79": 0.78, "Mo118": 1.24, "Cl119": -0.63}, "moments_muB": {"cell": -5.46, "Mo79": 0.21, "Mo118": -1.29, "Cl119": 0.0}, "work_function_eV": 4.36, "dipole_e_Å": -0.2}, {"state": "the products on the surface", "energy_eV": -7.27, "lengths_Å": {"Mo118–Cl119": 5.26, "Mo118–Mo79": 3.01, "Cl119–Mo79": 3.82}, "height_of_its_Mo_above_the_undisturbed_layer's_highest_heavy_atom_Å": -2.9, "bonded_neighbours_Å": {"Mo79": "N83 2.14, N88 2.19, Cl123 2.50, Mo71 2.70, Mo72 2.77", "Mo118": "Cl123 2.36, Cl122 2.39, Cl121 2.45, Cl120 2.45", "Cl119": "Mo96 2.54, Mo80 2.59"}, "bader_charges_e": {"Mo79": 0.83, "Mo118": 1.07, "Cl119": -0.64}, "moments_muB": {"cell": -1.64, "Mo79": 0.0, "Mo118": 1.68, "Cl119": 0.0}, "work_function_eV": 3.77, "dipole_e_Å": 0.27}], "positions_Å": {"the reaction's top": "Mo71 8.99 5.98 10.27; Mo72 12.07 9.05 10.26; Mo74 7.59 4.52 12.07; Mo79 10.47 7.53 12.02; N83 12.12 6.07 12.29; N88 8.94 9.06 12.01; Mo92 7.48 7.40 12.12; Mo93 10.59 10.47 12.09; Mo95 10.59 4.66 12.13; Mo118 9.22 6.32 14.23; Cl119 10.88 8.75 14.17; Cl120 10.87 4.52 14.55; Cl121 7.40 7.94 14.49; Cl122 7.62 4.55 14.54; Cl123 9.53 6.65 16.54"}, "notes_on_the_results": {"doubts": ["Its saddle wasn't followed down to the reactants and the products.", "The program warned of the electronic state or energy of the reaction's top (changed spin)."]}}, {"sort": "the reaction of a pose as DFT relaxed it", "equation": "MoCl₅ → its products* (Mo–Cl parted)", "outcome": "A pose that the learned potential had reached from the gas, with springs keeping the precursor whole, reacted as DFT relaxed it. No barrier before that pose was searched for.", "values": [{"quantity": "reaction energy with all the products on the surface, from the layer and the gas apart", "eV": {"r²SCAN+rVV10": -6.63, "optB88-vdW": -6.03, "rev-vdW-DF2": -6.01}, "agreement": "The slab's 3 methods with dispersion agree on the sign, and span 0.62 eV, or 9% of r²SCAN+rVV10's value."}], "notes": ["In optB88-vdW the atoms' moments differ much from r²SCAN+rVV10's in the products on the surface and the layer alone.", "In rev-vdW-DF2 the atoms' moments differ much from r²SCAN+rVV10's in the products on the surface and the layer alone."], "states": [{"state": "the products on the surface", "energy_eV": -6.63, "height_of_its_Mo_above_the_undisturbed_layer's_highest_heavy_atom_Å": -2.9, "bonded_neighbours_Å": {"Mo118": "N83 2.15, Cl123 2.35, Cl121 2.49, Cl119 2.56, Cl122 2.64, Cl120 2.84"}, "bader_charges_e": {"Mo118": 1.28}, "moments_muB": {"cell": -3.95, "Mo118": 0.0}, "work_function_eV": 4.2, "dipole_e_Å": -0.07}]}], "not_searched": ["No further reaction was searched, since in the learned potential the precursor reacts freely with the face itself."], "note_on_the_rates": "The bound precursor hardly leaves at these temperatures, so its metal is taken up however slowly it then reacts.", "rates": {"celsius": [250, 400, 550], "gas_pressure_Pa": 10, "log10_collisions_with_a_site_per_second": [4.1, 4.1, 4.0], "the_whole_molecule": {"vibrations": "estimated", "entropy_of_adsorption_J_per_mol_K_at_400_C_and_1_bar": -219, "desorption": {"log10_prefactor_per_second_at_400_C": 19.3, "arrhenius_activation_energy_eV_at_400_C": {"r²SCAN+rVV10": 7.11, "rev-vdW-DF2": 6.33, "optB88-vdW": 6.3}, "log10_rate_constant_per_second": {"r²SCAN+rVV10": [-49.2, -33.9, -24.2], "rev-vdW-DF2": [-41.6, -28.0, -19.4], "optB88-vdW": [-41.3, -27.8, -19.2], "spread": [7.9, 6.1, 5.0]}}, "log10_share_of_sites_taken_if_it_did_not_react": {"r²SCAN+rVV10": [0.0, 0.0, 0.0], "rev-vdW-DF2": [0.0, 0.0, 0.0], "optB88-vdW": [0.0, 0.0, 0.0], "spread": [0.0, 0.0, 0.0]}}, "reactions": [{"equation": "MoCl₅ → MoCl₄* + Cl*", "note": "By r²SCAN+rVV10 at 250 °C its product mostly falls back, so its rate rests on the assumed further step, and would be higher if that is quicker, as when its parts move apart on the metal or one of them desorbs.", "vibrations": "from the clean face and estimated", "over_its_transition_state_from_the_bound_molecule": {"log10_prefactor_per_second_at_400_C": 13.2, "arrhenius_activation_energy_eV_at_400_C": {"r²SCAN+rVV10": 0.15, "rev-vdW-DF2": 0.19, "optB88-vdW": 0.12}, "log10_rate_constant_per_second": {"r²SCAN+rVV10": [11.7, 12.1, 12.3], "rev-vdW-DF2": [11.3, 11.8, 12.0], "optB88-vdW": [12.1, 12.3, 12.5], "spread": [0.8, 0.5, 0.5]}}, "log10_reverse_rate_constant_per_second": {"r²SCAN+rVV10": [11.2, 11.6, 11.8], "rev-vdW-DF2": [11.1, 11.5, 11.7], "optB88-vdW": [11.9, 12.1, 12.3], "spread": [0.8, 0.6, 0.6]}, "log10_rate_of_first_reaching_its_product_per_site_per_second": {"r²SCAN+rVV10": [4.1, 4.1, 4.0], "rev-vdW-DF2": [4.1, 4.1, 4.0], "optB88-vdW": [4.1, 4.1, 4.0], "spread": [0.0, 0.0, 0.0]}, "log10_rate_per_site_per_second_if_it_were_the_only_reaction": {"r²SCAN+rVV10": [0.5, 0.5, 0.5], "rev-vdW-DF2": [0.3, 0.3, 0.3], "optB88-vdW": [0.2, 0.2, 0.3], "spread": [0.3, 0.3, 0.2]}}, {"equation": "MoCl₅ → its products* (Mo–Cl parted)", "note": "No barrier was found on the path to its product. By r²SCAN+rVV10 at 250 °C its product mostly falls back, so its rate rests on the assumed further step, and would be higher if that is quicker.", "vibrations": "estimated", "log10_rate_per_site_per_second_if_it_were_the_only_reaction": {"r²SCAN+rVV10": [-5.6, -4.3, -3.5], "rev-vdW-DF2": [-4.1, -3.1, -2.4], "optB88-vdW": [-3.6, -2.7, -2.1], "spread": [2.0, 1.6, 1.4]}}]}, "notes_on_the_results": {"doubts": ["The program warned of the electronic state or energy of the layer alone (unconfirmed state)."]}}, "notes_on_the_results": {"doubts": ["In r²SCAN+rVV10 this slab is slightly lower with weak magnetic moments, which may be an artefact of the functional."]}, "run_times": ["annealing of the layer with the learned potential PET-MAD and D3(BJ), 2 runs (117 to 138 atoms): 497 to 758 s each on 16 vCPUs (AMD EPYC, Intel Xeon).", "search for the precursor's poses on the layer with the learned potential PET-MAD and D3(BJ), 2 runs (123 to 144 atoms): 764 to 946 s each on 16 vCPUs (AMD EPYC).", "search for the precursor's reaction in the layer with the learned potential PET-MAD and D3(BJ), 2 runs (123 to 144 atoms): 1,513 to 2,044 s each on 16 vCPUs (AMD EPYC).", "r²SCAN+rVV10 relaxation of a molecule in the DFT code, with the learned potential PET-MAD choosing the steps (6 atoms): 102 s on 8 vCPUs (AMD EPYC).", "r²SCAN+rVV10 single point of a molecule in the DFT code, with a search for lower electronic states (6 atoms): 49 s on 8 vCPUs (AMD EPYC).", "r²SCAN+rVV10 relaxation, with the learned potential PET-MAD choosing the steps, 12 runs (117 to 144 atoms): 580 to 7,399 s each on 16 vCPUs (AMD EPYC, Intel Xeon).", "anneals by molecular dynamics, and relaxations with a learned potential, and not DFT, 4 runs (123 to 144 atoms): 91 to 173 s each on one shared H100.", "r²SCAN+rVV10 single point, with a search for lower electronic states, 10 runs (117 to 144 atoms): 833 to 12,086 s each on 16 vCPUs (AMD EPYC, Intel Xeon).", "r²SCAN+rVV10 search for a saddle in the DFT code, with the learned potential PET-MAD choosing the steps, 4 runs (123 to 144 atoms): 1,639 to 4,329 s each on 16 vCPUs (AMD EPYC, Intel Xeon).", "rev-vdW-DF2 single point, with a search for lower electronic states, 10 runs (117 to 144 atoms): 235 to 444 s each on 16 vCPUs (AMD EPYC, Intel Xeon).", "optB88-vdW single point, with a search for lower electronic states, 10 runs (117 to 144 atoms): 228 to 560 s each on 16 vCPUs (AMD EPYC, Intel Xeon).", "rev-vdW-DF2 single point of a molecule in the DFT code, with a search for lower electronic states (6 atoms): 35 s on 8 vCPUs (AMD EPYC).", "optB88-vdW single point of a molecule in the DFT code, with a search for lower electronic states (6 atoms): 52 s on 8 vCPUs (AMD EPYC)."]}